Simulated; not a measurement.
{"formula": "CaSc5S6", "space_group": "C2/m", "property": "plasma frequency and Fermi velocity", "method": {"name": "r²SCAN", "program": "The DFT code and BoltzTraP2 26.3.1", "known_error": "In our tests on 28 metals, its plasma frequencies missed the measured ones by 13% in the median and were mostly too high, most of all in the magnets Fe and FeSn, at 1.7 and 2.6 times the measured."}, "notes": ["BoltzTraP2 interpolated the bands from 5414 irreducible k-points. The sums over the Fermi surface are at 300 K, without spin–orbit coupling. The plasma frequency is Drude's, unscreened. All electrons are taken to have one mean free path λ, which isn't calculated. Correlations that make electrons heavier are left out."], "values": {"plasma_frequency_eV": 4.4, "rms_fermi_velocity_1e5_m_per_s": 5.52, "resistivity_times_mean_free_path_1e-16_ohm_m2": 15.0, "lowest_plasma_frequency_eV": 3.78, "highest_plasma_frequency_eV": 4.94, "resistivity_times_mean_free_path_along_best_axis_1e-16_ohm_m2": 12.2, "resistivity_times_mean_free_path_along_worst_axis_1e-16_ohm_m2": 19.3}, "structure": {"cell": {"a": 6.46, "b": 11.184, "c": 6.471, "beta": 109.49}, "sites": [["Ca", "2a", 0, 0, 0], ["Sc", "2d", 0, 0.5, 0.5], ["Sc", "4g", 0, 0.3345, 0], ["Sc", "4h", 0, 0.1613, 0.5], ["S", "4i", 0.2576, 0, 0.7473], ["S", "8j", 0.2433, 0.3286, 0.7429]], "relaxed_in": "r²SCAN", "starting_structure": "a calculated one from the Alexandria database"}, "ground_state": {"method": "r²SCAN", "program": "dft", "energy_above_hull_meV_per_atom": 41, "magnetic_order": "none"}, "notes_on_the_results": {"notes": ["The plasma frequency is 4.94 eV along [101], 4.40 along b and 3.78 along [10−1], with a root mean square of 4.40. On their own k-mesh, these sums have 0.45 states per eV and atom at the Fermi level.", "The resistivity times λ is 12.2 × 10⁻¹⁶ Ω m² along [101], 15.1 along b and 19.3 along [10−1], with a harmonic mean of 15.0."]}, "run_times": {"this_property": ["r²SCAN single point with band energies, 11 runs (12 atoms, 6×6×6 k-mesh): from 13 s (bands at 100 k-points) to 47 s (bands at 1,804 k-points) on 16 vCPUs (AMD EPYC), summing to 4.9 min.", "BoltzTraP2, band interpolation and Boltzmann transport, 4 runs (12 atoms, 6 bands): from 4 s (100 irreducible k-points) to 18 s (1,957 irreducible k-points) on 4 vCPUs (AMD EPYC), summing to 36 s.", "BoltzTraP2, band interpolation and Boltzmann transport (12 atoms, 6 bands, 5,414 irreducible k-points): 2.9 min on 32 vCPUs (AMD EPYC).", "Together these used 2.9 vCPU-hours."]}}